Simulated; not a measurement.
{"subject": "Diffusion of P along the Σ5 (001) twist boundary of Cu (fcc)", "series": ["Solutes and the host's own atoms diffusing along the Σ5 (001) twist boundary of Cu (fcc), in which the moving element changes", "Diffusion of P along grain boundaries of Cu (fcc), in which the boundary changes", "Diffusion of P along the Σ5 (001) twist boundary of metals, in which the host changes"], "method": "Plane-wave PAW r²SCAN, at a cutoff of 450 eV, with no spin–orbit coupling, zero-point energy, tunnelling or entropy. The periodic cell has 150 sites and one defect, 8.0 Å from its images. Its size is fixed, as are the atoms at its second boundary, 14.6 Å away on one side and 12.8 Å on the other side. The perfect crystal's cell has 108 sites, and meshes that are about as dense. A learned potential proposed the defect's forms and the hops between them, some of several atoms at once, within about 4.5 Å of the boundary. An optimiser of ours then relaxed on r²SCAN's forces the forms that might be lowest, and the forms and saddles of the lowest routes, aiming at 0.03 eV/Å, on 6 k-points and with a Gaussian smearing of 0.25 eV. Those runs had no spin. It passed by those of the host's hops that the potential, corrected by the case's DFT results, put about 0.3 eV or more under their route's top. For some lesser hop it found only a path that stays under the route's top, and no saddle. Hops in which atoms pass from site to site in a ring round the cell were left out. Each relaxed hop was traced from end to end, in steps that move no atom by more than about 1 Å, so a short one may have no points but its ends and its top. No frequencies were calculated. Each energy is a single point on 33 k-points, with a search for lower electronic states, extrapolated from a smearing of 0.15 eV. There the program solves a few k-points and interpolates to the rest, and the search's trials take a coarser mesh. The other methods are such single points on r²SCAN's deciding structures, on 33 k-points, scaled to their own volume of Cu: PBEsol (360 eV, lengths × 0.9964) and RPBE (360 eV, lengths × 1.0269). Lengths, charges and moments are r²SCAN's. A route is a chain of hops that carries P on without end, at least partly along the named direction, and its migration barrier is its highest point over that defect's lowest form. A guest and its vacancy or extra atom travel together, within about half the cell's width, so routes on which they part are left out. Each activation energy counts from the lowest state in its own cell, so where the boundary binds the mover it can have a higher one than the crystal and still carry more. An activation energy adds the cost of forming that defect from the lowest state of P in the same cell, with the host's atoms taken from or given to the perfect crystal.", "known_errors": "In random cases without a gap, a second search, twice as hard and on another potential, changed the easiest direction's value by 0.03 eV on average (2% of the mean value), and by over 0.1 eV in 4 of 32, and the other direction's by 0.02 eV on average (1% of the mean value), and by over 0.1 eV in 3 of 32. In tests, mostly of metals' grain boundaries, a new search in a cell of about twice the area changed the easiest direction's value by 0.15 eV on average (8% of the mean value), and by over 0.1 eV in 7 of 12, and the other direction's by 0.13 eV on average (6% of the mean value), and by over 0.1 eV in 3 of 11. One ordered boundary or interface at 0 K isn't a real one, which is more disordered and has many routes.", "lab_check": "This sort missed its lab check, of activation energies in metals. Differences between guests in one metal were off by 0.41 eV, or 148% of their measured size. Differences between metals' self-diffusion were off by 0.50 eV, or 54% of their measured size. Most guests' measurements are of the triple product, which includes segregation, and were compared with the route's top over the guest in the perfect crystal. The median of three of our higher-energy boundaries stood for a polycrystal. Each was taken in its easiest direction, though a real polycrystal needs the harder ones too.", "clean_boundary": {"method": "r²SCAN", "crystal": "fcc", "sigma": 5, "disorientation_deg": 36.87, "energy_J_m2": 0.824, "excess_volume_A": 0.3, "work_of_separation_J_m2": 2.66, "roomiest_hole_radius_A": 1.87, "roomiest_hole_radius_in_the_bulk_A": 1.79, "repeat_in_coincidence_cells": 1, "found_by": "A search of 11,328 trials on interatomic potentials, ranked by the learned PET-MAD, varied the grains' slide, the boundary's number of atoms and its repeat, at the crystal's composition. r²SCAN relaxed the lowest candidates, and this is the lowest of those that ended soundly, or the simplest that ties with it. Another form lies within 3% of its energy."}, "doubts": ["Some of these results are doubtful; see the notes after them."], "in_the_perfect_crystal": [{"defect": "P on a site", "searched": {"PET-MAD": {"starts": 5, "forms": 1}, "r²SCAN": {"forms": 1}}, "forms": [{"form": "A", "P": {"neighbours_A": {"Cu": [2.53, 2.53, 2.53, 2.53, 2.53, 2.53, 2.53, 2.53, 2.53, 2.53, 2.53, 2.53]}, "next_atom_beyond_those_A": 3.6, "Voronoi_volume_A3": 11.4, "from_the_nearest_Cu_site_A": 0.0, "Bader_charge_e": -0.57}, "over_the_lowest_form_eV": {"r²SCAN": 0.0}}], "lowest_form_over_the_lowest_state_of_P_here_eV": {"r²SCAN": 0.0, "PBEsol": 0.0, "RPBE": 0.0}}, {"defect": "P in place of Cu, with one Cu vacancy", "searched": {"PET-MAD": {"starts": 20, "forms": 5, "paths": 9}, "r²SCAN": {"forms": 1, "paths": 2}}, "forms": [{"form": "A", "P": {"neighbours_A": {"Cu": [2.48, 2.48, 2.48, 2.48, 2.5, 2.53, 2.53, 2.53, 2.53, 2.53, 2.54]}, "next_atom_beyond_those_A": 3.59, "Voronoi_volume_A3": 12.0, "from_the_nearest_Cu_site_A": 0.01, "Bader_charge_e": -0.57}, "emptiest_Cu_site_before_it_was_emptied": {"neighbours_A": {"Cu": [2.53, 2.53, 2.53, 2.53, 2.53, 2.53, 2.53, 2.53, 2.53, 2.53, 2.53, 2.53]}, "next_atom_beyond_those_A": 3.58, "Voronoi_volume_A3": 11.4}, "nearest_atom_to_that_site_now_A": 2.47, "P_to_that_A": 2.52, "over_the_lowest_form_eV": {"r²SCAN": 0.0}}], "lowest_form_over_the_lowest_state_of_P_here_eV": {"r²SCAN": 0.89, "PBEsol": 1.01, "RPBE": 0.78}, "main_hops": [{"hop": 1, "between_forms": ["A", "A"], "atoms_that_move_A": [["P", 2.52]], "P_at_the_top": {"neighbours_A": {"Cu": [2.25, 2.25, 2.26, 2.26]}, "next_atom_beyond_those_A": 2.73, "Voronoi_volume_A3": 14.1, "Bader_charge_e": -0.41}, "top_over_its_two_ends_eV": {"r²SCAN": [0.6, 0.6]}, "top_over_the_lowest_form_eV": {"r²SCAN": 0.6}}, {"hop": 2, "between_forms": ["A", "A"], "atoms_that_move_A": [["Cu", 2.42]], "Cu_at_the_top": {"neighbours_A": {"P": [2.25], "Cu": [2.34, 2.36, 2.37, 2.68, 2.68, 2.79, 2.79]}, "next_atom_beyond_those_A": 3.22, "Voronoi_volume_A3": 14.4, "Bader_charge_e": 0.15}, "top_over_its_two_ends_eV": {"r²SCAN": [0.62, 0.62]}, "top_over_the_lowest_form_eV": {"r²SCAN": 0.62}}], "lowest_route_in_any_direction": {"hops_in_a_repeat": 4, "repeat_A": 2.53, "highest_hop": 2, "migration_barrier_eV": {"r²SCAN": 0.62, "PBEsol": 0.63, "RPBE": 0.51}}}, {"defect": "P as an interstitial, or on a site beside an interstitial Cu atom", "searched": {"PET-MAD": {"starts": 59, "forms": 5, "paths": 168}, "r²SCAN": {"forms": 1, "paths": 1, "further_tops_looked_at": 1}}, "forms": [{"form": "A", "P": {"neighbours_A": {"Cu": [2.06, 2.15, 2.15, 2.15, 2.16, 2.39]}, "next_atom_beyond_those_A": 2.72, "Voronoi_volume_A3": 9.7, "from_the_nearest_Cu_site_A": 1.21, "Bader_charge_e": -0.44}, "host_atoms_well_off_their_sites": 1, "over_the_lowest_form_eV": {"r²SCAN": 0.0}}], "lowest_form_over_the_lowest_state_of_P_here_eV": {"r²SCAN": 2.29, "PBEsol": 2.41, "RPBE": 1.87}, "main_hops": [{"hop": 1, "between_forms": ["A", "A"], "atoms_that_move_A": [["P", 1.71], ["Cu", 1.21]], "P_at_the_top": {"neighbours_A": {"Cu": [2.02, 2.02, 2.27, 2.27, 2.28, 2.28]}, "next_atom_beyond_those_A": 2.79, "Voronoi_volume_A3": 9.8, "Bader_charge_e": -0.4}, "top_over_its_two_ends_eV": {"r²SCAN": [0.63, 0.63]}, "top_over_the_lowest_form_eV": {"r²SCAN": 0.63}}], "lowest_route_in_any_direction": {"hops_in_a_repeat": 2, "repeat_A": 2.53, "highest_hop": 1, "migration_barrier_eV": {"r²SCAN": 0.63, "PBEsol": 0.64, "RPBE": 0.55}}}], "at_the_boundary": [{"defect": "P on a site", "searched": {"PET-MAD": {"starts": 36, "forms": 20}, "r²SCAN": {"forms": 8}}, "forms": [{"form": "A", "P": {"height_A": 1.28, "neighbours_A": {"Cu": [2.29, 2.37, 2.38, 2.39, 2.39, 2.42, 2.42, 2.43, 2.53]}, "next_atom_beyond_those_A": 3.0, "Voronoi_volume_A3": 11.2, "from_the_nearest_Cu_site_A": 0.26, "Bader_charge_e": -0.57}, "over_the_lowest_form_eV": {"r²SCAN": 0.0}}], "lowest_form_over_the_lowest_state_of_P_here_eV": {"r²SCAN": 0.0, "PBEsol": 0.0, "RPBE": 0.0}}, {"defect": "P in place of Cu, with one Cu vacancy", "searched": {"PET-MAD": {"starts": 292, "forms": 343, "paths": 872}, "r²SCAN": {"forms": 53, "paths": 27, "further_tops_looked_at": 70}}, "forms": [{"form": "A", "P": {"height_A": 0.52, "neighbours_A": {"Cu": [2.27, 2.32, 2.37, 2.38, 2.4, 2.42, 2.43, 2.51]}, "next_atom_beyond_those_A": 3.03, "Voronoi_volume_A3": 12.2, "from_the_nearest_Cu_site_A": 1.28, "Bader_charge_e": -0.56}, "emptiest_Cu_site_before_it_was_emptied": {"height_A": 1.08, "neighbours_A": {"Cu": [2.35, 2.47, 2.47, 2.47, 2.51, 2.51, 2.52, 2.54, 2.61, 2.62]}, "next_atom_beyond_those_A": 3.17, "Voronoi_volume_A3": 12.2}, "nearest_atom_to_that_site_now_A": 2.09, "P_to_that_A": 2.21, "host_atoms_well_off_their_sites": 3, "over_the_lowest_form_eV": {"r²SCAN": 0.0}}, {"form": "B", "P": {"height_A": 0.47, "neighbours_A": {"Cu": [2.27, 2.34, 2.34, 2.37, 2.41, 2.41, 2.46, 2.47, 2.54]}, "next_atom_beyond_those_A": 3.16, "Voronoi_volume_A3": 11.2, "from_the_nearest_Cu_site_A": 1.34, "Bader_charge_e": -0.58}, "emptiest_Cu_site_before_it_was_emptied": {"height_A": 1.08, "neighbours_A": {"Cu": [2.35, 2.47, 2.47, 2.47, 2.51, 2.51, 2.52, 2.53, 2.6, 2.61]}, "next_atom_beyond_those_A": 3.19, "Voronoi_volume_A3": 12.2}, "nearest_atom_to_that_site_now_A": 1.68, "P_to_that_A": 4.07, "host_atoms_well_off_their_sites": 4, "over_the_lowest_form_eV": {"r²SCAN": 0.05}}, {"form": "C", "P": {"height_A": 0.51, "neighbours_A": {"Cu": [2.27, 2.31, 2.37, 2.39, 2.39, 2.4, 2.47, 2.48]}, "next_atom_beyond_those_A": 2.91, "Voronoi_volume_A3": 12.0, "from_the_nearest_Cu_site_A": 1.4, "Bader_charge_e": -0.57}, "emptiest_Cu_site_before_it_was_emptied": {"height_A": 1.08, "neighbours_A": {"Cu": [2.35, 2.47, 2.47, 2.47, 2.51, 2.51, 2.52, 2.53, 2.6, 2.61]}, "next_atom_beyond_those_A": 3.19, "Voronoi_volume_A3": 12.2}, "nearest_atom_to_that_site_now_A": 1.4, "P_to_that_A": 1.4, "host_atoms_well_off_their_sites": 2, "over_the_lowest_form_eV": {"r²SCAN": 0.08}}, {"form": "D", "P": {"height_A": 0.55, "neighbours_A": {"Cu": [2.28, 2.32, 2.33, 2.34, 2.36, 2.38, 2.41, 2.55, 2.78]}, "next_atom_beyond_those_A": 3.25, "Voronoi_volume_A3": 11.5, "from_the_nearest_Cu_site_A": 1.23, "Bader_charge_e": -0.58}, "emptiest_Cu_site_before_it_was_emptied": {"height_A": 1.07, "neighbours_A": {"Cu": [2.35, 2.47, 2.47, 2.47, 2.51, 2.51, 2.52, 2.54, 2.6, 2.61]}, "next_atom_beyond_those_A": 3.17, "Voronoi_volume_A3": 12.2}, "nearest_atom_to_that_site_now_A": 2.04, "P_to_that_A": 2.39, "host_atoms_well_off_their_sites": 3, "over_the_lowest_form_eV": {"r²SCAN": 0.13}}, {"form": "E", "P": {"height_A": 0.59, "neighbours_A": {"Cu": [2.3, 2.34, 2.34, 2.38, 2.39, 2.46, 2.48, 2.55, 2.83]}, "next_atom_beyond_those_A": 3.38, "Voronoi_volume_A3": 12.6, "from_the_nearest_Cu_site_A": 1.31, "Bader_charge_e": -0.55}, "emptiest_Cu_site_before_it_was_emptied": {"height_A": 1.08, "neighbours_A": {"Cu": [2.35, 2.47, 2.47, 2.47, 2.51, 2.51, 2.52, 2.54, 2.61, 2.61]}, "next_atom_beyond_those_A": 3.16, "Voronoi_volume_A3": 12.2}, "nearest_atom_to_that_site_now_A": 1.57, "P_to_that_A": 1.57, "host_atoms_well_off_their_sites": 1, "over_the_lowest_form_eV": {"r²SCAN": 0.16}}, {"form": "F", "P": {"height_A": 1.1, "neighbours_A": {"Cu": [2.27, 2.39, 2.42, 2.43, 2.44, 2.45, 2.46, 2.53, 2.63, 2.64]}, "next_atom_beyond_those_A": 3.46, "Voronoi_volume_A3": 11.6, "from_the_nearest_Cu_site_A": 0.19, "Bader_charge_e": -0.58}, "emptiest_Cu_site_before_it_was_emptied": {"height_A": 1.08, "neighbours_A": {"Cu": [2.35, 2.47, 2.47, 2.47, 2.51, 2.51, 2.52, 2.53, 2.6, 2.61]}, "next_atom_beyond_those_A": 3.19, "Voronoi_volume_A3": 12.2}, "nearest_atom_to_that_site_now_A": 1.33, "P_to_that_A": 3.87, "host_atoms_well_off_their_sites": 2, "over_the_lowest_form_eV": {"r²SCAN": 0.17}}, {"form": "G", "P": {"height_A": 1.28, "neighbours_A": {"Cu": [2.27, 2.37, 2.37, 2.39, 2.4, 2.4, 2.43, 2.44, 2.5]}, "next_atom_beyond_those_A": 3.14, "Voronoi_volume_A3": 11.1, "from_the_nearest_Cu_site_A": 0.31, "Bader_charge_e": -0.58}, "emptiest_Cu_site_before_it_was_emptied": {"height_A": 1.08, "neighbours_A": {"Cu": [2.35, 2.47, 2.47, 2.47, 2.51, 2.51, 2.52, 2.53, 2.6, 2.61]}, "next_atom_beyond_those_A": 3.19, "Voronoi_volume_A3": 12.2}, "nearest_atom_to_that_site_now_A": 1.62, "P_to_that_A": 5.64, "host_atoms_well_off_their_sites": 1, "over_the_lowest_form_eV": {"r²SCAN": 0.21}}], "lowest_form_over_the_lowest_state_of_P_here_eV": {"r²SCAN": 0.37, "PBEsol": 0.5, "RPBE": 0.33}, "main_hops": [{"hop": 1, "between_forms": ["one that isn't listed", "one that isn't listed"], "atoms_that_move_A": [["P", 1.42], ["Cu", 0.83]], "P_at_the_top": {"height_A": 0.89, "neighbours_A": {"Cu": [2.31, 2.32, 2.32, 2.34, 2.46, 2.52]}, "next_atom_beyond_those_A": 2.8, "Voronoi_volume_A3": 13.1, "Bader_charge_e": -0.51}, "top_over_the_lowest_form_eV": {"r²SCAN": 0.4}}, {"hop": 2, "between_forms": ["one that isn't listed", "one that isn't listed"], "atoms_that_move_A": [["P", 1.49]], "P_at_the_top": {"height_A": 0.89, "neighbours_A": {"Cu": [2.29, 2.31, 2.33, 2.36, 2.44]}, "next_atom_beyond_those_A": 2.71, "Voronoi_volume_A3": 13.2, "Bader_charge_e": -0.5}, "top_over_the_lowest_form_eV": {"r²SCAN": 0.41}}, {"hop": 3, "between_forms": ["E", "one that isn't listed"], "atoms_that_move_A": [["P", 1.49]], "P_at_the_top": {"height_A": 0.92, "neighbours_A": {"Cu": [2.31, 2.31, 2.32, 2.35, 2.44, 2.59, 2.79]}, "next_atom_beyond_those_A": 2.89, "Voronoi_volume_A3": 13.1, "Bader_charge_e": -0.5}, "top_over_the_lowest_form_eV": {"r²SCAN": 0.42}}, {"hop": 4, "between_forms": ["one that isn't listed", "one that isn't listed"], "atoms_that_move_A": [["Cu", 1.92], ["P", 1.39], ["Cu", 1.39], ["Cu", 1.37], ["Cu", 0.96]], "P_at_the_top": {"height_A": 0.79, "neighbours_A": {"Cu": [2.3, 2.3, 2.32, 2.32, 2.34, 2.38, 2.48, 2.65]}, "next_atom_beyond_those_A": 2.95, "Voronoi_volume_A3": 11.6, "Bader_charge_e": -0.57}, "top_over_the_lowest_form_eV": {"r²SCAN": 0.42}}, {"hop": 5, "between_forms": ["one that isn't listed", "one that isn't listed"], "atoms_that_move_A": [["Cu", 2.02], ["Cu", 1.27]], "Cu_at_the_top": {"height_A": 0.92, "neighbours_A": {"Cu": [2.32, 2.34, 2.41, 2.48, 2.56, 2.56, 2.65]}, "next_atom_beyond_those_A": 3.07, "Voronoi_volume_A3": 13.7, "Bader_charge_e": 0.06}, "top_over_the_lowest_form_eV": {"r²SCAN": 0.43}}, {"hop": 6, "between_forms": ["D", "F"], "atoms_that_move_A": [["P", 1.36], ["Cu", 1.3], ["Cu", 1.17], ["Cu", 1.07], ["Cu", 0.99], ["Cu", 0.86]], "P_at_the_top": {"height_A": 0.77, "neighbours_A": {"Cu": [2.3, 2.31, 2.32, 2.32, 2.34, 2.38, 2.47, 2.68]}, "next_atom_beyond_those_A": 2.93, "Voronoi_volume_A3": 11.6, "Bader_charge_e": -0.57}, "top_over_its_two_ends_eV": {"r²SCAN": [0.31, 0.27]}, "top_over_the_lowest_form_eV": {"r²SCAN": 0.44}}, {"hop": 7, "between_forms": ["one that isn't listed", "one that isn't listed"], "atoms_that_move_A": [["Cu", 1.94], ["Cu", 1.65], ["P", 1.49]], "P_at_the_top": {"height_A": 0.86, "neighbours_A": {"Cu": [2.27, 2.29, 2.35, 2.41, 2.45, 2.47, 2.48, 2.61]}, "next_atom_beyond_those_A": 2.97, "Voronoi_volume_A3": 11.9, "Bader_charge_e": -0.55}, "top_over_the_lowest_form_eV": {"r²SCAN": 0.47}}, {"hop": 8, "between_forms": ["E", "G"], "atoms_that_move_A": [["Cu", 1.99], ["Cu", 1.75], ["P", 1.53], ["Cu", 0.86]], "P_at_the_top": {"height_A": 0.86, "neighbours_A": {"Cu": [2.28, 2.29, 2.35, 2.42, 2.46, 2.47, 2.48, 2.6]}, "next_atom_beyond_those_A": 2.97, "Voronoi_volume_A3": 11.9, "Bader_charge_e": -0.55}, "top_over_its_two_ends_eV": {"r²SCAN": [0.31, 0.26]}, "top_over_the_lowest_form_eV": {"r²SCAN": 0.47}}], "lowest_route_along_[310]": {"hops_in_a_repeat": 11, "repeat_A": {"[310]": 5.65, "[-130]": 0.0}, "highest_hop": 8, "migration_barrier_eV": {"r²SCAN": 0.47, "PBEsol": 0.41, "RPBE": 0.4}}, "lowest_route_along_[-130]": {"highest_hop": 6, "migration_barrier_eV": {"r²SCAN": 0.44, "PBEsol": 0.41, "RPBE": 0.37}}}, {"defect": "P as an interstitial, or on a site beside an interstitial Cu atom", "searched": {"PET-MAD": {"starts": 262, "forms": 120, "paths": 659}, "r²SCAN": {"forms": 21, "paths": 8, "further_tops_looked_at": 75}}, "forms": [{"form": "A", "P": {"height_A": 1.54, "neighbours_A": {"Cu": [2.19, 2.25, 2.25, 2.26, 2.29, 2.32, 2.37, 2.39, 2.49]}, "next_atom_beyond_those_A": 3.11, "Voronoi_volume_A3": 9.7, "from_the_nearest_Cu_site_A": 0.62, "Bader_charge_e": -0.61}, "Cu_atom_farthest_off_a_site": {"height_A": 0.62, "neighbours_A": {"P": [2.19], "Cu": [2.34, 2.35, 2.41, 2.45, 2.45, 2.6, 2.68]}, "next_atom_beyond_those_A": 2.85, "Voronoi_volume_A3": 11.9, "from_the_nearest_Cu_site_A": 1.32}, "P_to_that_A": 2.19, "host_atoms_well_off_their_sites": 6, "over_the_lowest_form_eV": {"r²SCAN": 0.0}}, {"form": "B", "P": {"height_A": 2.03, "neighbours_A": {"Cu": [2.19, 2.26, 2.26, 2.26, 2.29, 2.32, 2.37, 2.4, 2.47]}, "next_atom_beyond_those_A": 3.14, "Voronoi_volume_A3": 9.8, "from_the_nearest_Cu_site_A": 1.07, "Bader_charge_e": -0.61}, "Cu_atom_farthest_off_a_site": {"height_A": 0.58, "neighbours_A": {"P": [2.26], "Cu": [2.41, 2.41, 2.45, 2.48, 2.49, 2.52, 2.53, 2.57, 2.65, 2.75]}, "next_atom_beyond_those_A": 3.45, "Voronoi_volume_A3": 11.5, "from_the_nearest_Cu_site_A": 1.36}, "P_to_that_A": 2.26, "host_atoms_well_off_their_sites": 8, "over_the_lowest_form_eV": {"r²SCAN": 0.0}}, {"form": "C", "P": {"height_A": 2.03, "neighbours_A": {"Cu": [2.19, 2.26, 2.26, 2.27, 2.3, 2.32, 2.37, 2.39, 2.48]}, "next_atom_beyond_those_A": 3.14, "Voronoi_volume_A3": 9.8, "from_the_nearest_Cu_site_A": 1.08, "Bader_charge_e": -0.61}, "Cu_atom_farthest_off_a_site": {"height_A": 0.58, "neighbours_A": {"P": [2.26], "Cu": [2.41, 2.41, 2.45, 2.48, 2.49, 2.52, 2.54, 2.58, 2.65, 2.74]}, "next_atom_beyond_those_A": 3.45, "Voronoi_volume_A3": 11.6, "from_the_nearest_Cu_site_A": 1.35}, "P_to_that_A": 2.26, "host_atoms_well_off_their_sites": 8, "over_the_lowest_form_eV": {"r²SCAN": 0.01}}, {"form": "D", "P": {"height_A": 2.02, "neighbours_A": {"Cu": [2.19, 2.26, 2.26, 2.26, 2.29, 2.32, 2.37, 2.39, 2.48]}, "next_atom_beyond_those_A": 3.13, "Voronoi_volume_A3": 9.7, "from_the_nearest_Cu_site_A": 1.07, "Bader_charge_e": -0.61}, "Cu_atom_farthest_off_a_site": {"height_A": 0.57, "neighbours_A": {"P": [2.26], "Cu": [2.4, 2.4, 2.45, 2.48, 2.49, 2.52, 2.53, 2.58, 2.65, 2.78]}, "next_atom_beyond_those_A": 3.44, "Voronoi_volume_A3": 11.5, "from_the_nearest_Cu_site_A": 1.37}, "P_to_that_A": 2.26, "host_atoms_well_off_their_sites": 8, "over_the_lowest_form_eV": {"r²SCAN": 0.02}}, {"form": "E", "P": {"height_A": 1.45, "neighbours_A": {"Cu": [2.17, 2.23, 2.28, 2.31, 2.31, 2.39, 2.43, 2.47, 2.51]}, "next_atom_beyond_those_A": 3.21, "Voronoi_volume_A3": 10.2, "from_the_nearest_Cu_site_A": 0.62, "Bader_charge_e": -0.56}, "Cu_atom_farthest_off_a_site": {"height_A": 0.59, "neighbours_A": {"P": [2.17], "Cu": [2.32, 2.33, 2.44, 2.45, 2.48, 2.5, 2.55, 2.63]}, "next_atom_beyond_those_A": 2.81, "Voronoi_volume_A3": 11.4, "from_the_nearest_Cu_site_A": 1.35}, "P_to_that_A": 2.17, "host_atoms_well_off_their_sites": 3, "over_the_lowest_form_eV": {"r²SCAN": 0.34}}], "lowest_form_over_the_lowest_state_of_P_here_eV": {"r²SCAN": 0.05, "PBEsol": 0.08, "RPBE": 0.0}, "main_hops": [{"hop": 1, "between_forms": ["D", "A"], "atoms_that_move_A": [["P", 3.03]], "P_at_the_top": {"height_A": 1.89, "neighbours_A": {"Cu": [2.17, 2.19, 2.2, 2.24, 2.27, 2.35, 2.37, 2.39, 2.63]}, "next_atom_beyond_those_A": 2.95, "Voronoi_volume_A3": 9.6, "Bader_charge_e": -0.58}, "top_over_its_two_ends_eV": {"r²SCAN": [0.58, 0.6]}, "top_over_the_lowest_form_eV": {"r²SCAN": 0.6}}, {"hop": 2, "between_forms": ["one that isn't listed", "B"], "atoms_that_move_A": [["Cu", 1.48], ["Cu", 1.32], ["Cu", 1.03], ["Cu", 0.94]], "Cu_at_the_top": {"height_A": 0.92, "neighbours_A": {"Cu": [2.35, 2.37, 2.39, 2.4, 2.41, 2.44, 2.58, 2.83, 2.86, 2.88, 2.89]}, "next_atom_beyond_those_A": 3.07, "Voronoi_volume_A3": 12.1, "Bader_charge_e": -0.0}, "top_over_the_lowest_form_eV": {"r²SCAN": 0.61}}, {"hop": 3, "between_forms": ["C", "B"], "atoms_that_move_A": [["P", 3.04], ["Cu", 0.83]], "P_at_the_top": {"height_A": 1.81, "neighbours_A": {"Cu": [2.16, 2.19, 2.19, 2.23, 2.29, 2.32, 2.37, 2.38]}, "next_atom_beyond_those_A": 2.75, "Voronoi_volume_A3": 9.6, "Bader_charge_e": -0.58}, "top_over_its_two_ends_eV": {"r²SCAN": [0.6, 0.6]}, "top_over_the_lowest_form_eV": {"r²SCAN": 0.61}}, {"hop": 4, "between_forms": ["D", "E"], "atoms_that_move_A": [["Cu", 1.49], ["Cu", 1.32], ["Cu", 1.06], ["Cu", 0.94]], "Cu_at_the_top": {"height_A": 0.92, "neighbours_A": {"Cu": [2.35, 2.37, 2.39, 2.4, 2.41, 2.44, 2.58, 2.83, 2.86, 2.87, 2.9]}, "next_atom_beyond_those_A": 3.04, "Voronoi_volume_A3": 12.1, "Bader_charge_e": -0.0}, "top_over_its_two_ends_eV": {"r²SCAN": [0.6, 0.28]}, "top_over_the_lowest_form_eV": {"r²SCAN": 0.62}}], "lowest_route_along_[310]": {"highest_hop": 3, "migration_barrier_eV": {"r²SCAN": 0.61, "PBEsol": 0.61, "RPBE": 0.5}}, "lowest_route_along_[-130]": {"highest_hop": 4, "migration_barrier_eV": {"r²SCAN": 0.62, "PBEsol": 0.63, "RPBE": 0.51}}}], "result": {"in the perfect crystal": {"carried_in_r²SCAN_by": "P in place of Cu, with one Cu vacancy", "activation_energy_eV": {"r²SCAN": 1.5, "PBEsol": 1.64, "RPBE": 1.29}}, "along [310]": {"carried_in_r²SCAN_by": "P as an interstitial, or on a site beside an interstitial Cu atom", "activation_energy_eV": {"r²SCAN": 0.66, "PBEsol": 0.7, "RPBE": 0.5}}, "along [-130]": {"carried_in_r²SCAN_by": "P as an interstitial, or on a site beside an interstitial Cu atom", "activation_energy_eV": {"r²SCAN": 0.67, "PBEsol": 0.71, "RPBE": 0.52}}, "segregation_energy_eV_negative_if_bound": {"r²SCAN": -0.5, "PBEsol": -0.46, "RPBE": -0.44}, "easiest_top_over_the_lowest_state_in_the_perfect_crystal_eV": {"r²SCAN": 0.16, "PBEsol": 0.23, "RPBE": 0.06}, "easiest_direction_less_the_perfect_crystal_eV": {"r²SCAN": -0.85, "PBEsol": -0.94, "RPBE": -0.79}, "agreement": "The methods agree on the sign. In r²SCAN, PBEsol and RPBE the activation energy is lower along the boundary. They span 0.15 eV, or 16% of the largest.", "with_the_segregation_energy_counted": {"about": "That difference plus the segregation energy is the change in the activation energy of the flux of P, while it's dilute and in equilibrium with the perfect crystal. A strongly bound one soon fills its sites, and then gains less.", "easiest_direction_less_the_perfect_crystal_eV": {"r²SCAN": -1.35, "PBEsol": -1.4, "RPBE": -1.23}, "agreement": "The methods agree on the sign. In r²SCAN, PBEsol and RPBE that flux has a lower activation energy along the boundary. They span 0.17 eV, or 12% of the largest."}, "log10_rates": {"about": "The common logarithm of (kT/h) exp(−E/kT), per second, with that activation energy as E. The prefactor is assumed, and entropies and correlation are left out, so it may be off by a few powers of ten.", "at_100_C": {"easiest direction": {"r²SCAN": 4.0, "PBEsol": 3.4, "RPBE": 6.1, "spread": 2.7}, "perfect crystal": {"r²SCAN": -7.4, "PBEsol": -9.3, "RPBE": -4.5, "spread": 4.8}}, "at_400_C": {"easiest direction": {"r²SCAN": 8.2, "PBEsol": 7.9, "RPBE": 9.4, "spread": 1.5}, "perfect crystal": {"r²SCAN": 1.9, "PBEsol": 0.9, "RPBE": 3.5, "spread": 2.6}}}}, "structures": {"of": "P as an interstitial, or on a site beside an interstitial Cu atom, at the boundary, relaxed in r²SCAN", "cell_A": [[5.6536, 5.6536, 0.0], [-5.6536, 5.6536, 0.0], [-2.8221, -0.5261, 27.4167]], "boundary_at_z_A": 13.71, "symbols": "Cu Cu Cu Cu Cu Cu Cu Cu Cu Cu Cu Cu Cu Cu Cu Cu Cu Cu Cu Cu Cu Cu Cu Cu Cu Cu Cu Cu Cu Cu Cu Cu Cu Cu Cu Cu Cu Cu Cu Cu Cu Cu Cu Cu Cu Cu Cu Cu Cu Cu Cu Cu Cu Cu Cu Cu Cu Cu Cu Cu Cu Cu Cu Cu Cu Cu Cu Cu Cu Cu Cu Cu Cu Cu Cu Cu Cu Cu Cu Cu Cu Cu Cu Cu Cu Cu Cu Cu Cu Cu Cu Cu Cu Cu Cu Cu Cu Cu Cu Cu Cu Cu Cu Cu Cu Cu Cu Cu Cu Cu Cu Cu Cu Cu Cu Cu Cu Cu Cu Cu Cu Cu Cu Cu Cu Cu Cu Cu Cu Cu Cu Cu Cu Cu Cu Cu Cu Cu Cu Cu Cu Cu Cu Cu Cu Cu Cu Cu Cu Cu P", "lowest_form_A": [[1.96, 0.35, 0.18], [5.44, 4.82, 0.18], [0.78, 2.52, 0.18], [4.26, 1.34, 0.19], [-1.39, 2.63, 25.44], [-0.22, 4.8, 25.44], [0.78, 1.45, 25.44], [1.96, 3.62, 25.45], [-2.54, 0.31, 25.66], [0.28, 3.14, 27.38], [1.96, 6.0, 0.18], [5.44, 10.48, 0.18], [0.78, 8.18, 0.18], [4.26, 7.0, 0.19], [-1.39, 8.29, 25.44], [-0.22, 10.46, 25.44], [0.78, 7.11, 25.44], [1.96, 9.28, 25.45], [-2.54, 5.96, 25.66], [0.28, 8.8, 27.38], [1.46, 4.21, 1.91], [2.57, 1.98, 1.92], [3.68, 5.32, 1.91], [4.8, 3.1, 1.92], [0.3, 0.82, 1.98], [-0.25, 4.76, 3.71], [4.27, 1.37, 3.71], [0.88, 2.51, 3.71], [2.02, 0.24, 3.71], [3.14, 3.63, 3.72], [0.34, 0.79, 5.48], [2.59, 1.92, 5.5], [4.85, 3.04, 5.49], [1.47, 4.18, 5.5], [3.73, 5.31, 5.5], [4.32, 1.33, 7.27], [2.05, 0.18, 7.27], [0.91, 2.46, 7.28], [3.18, 3.6, 7.29], [-0.21, 4.72, 7.27], [2.62, 1.86, 9.01], [3.79, 5.28, 9.05], [1.48, 4.15, 9.06], [-0.75, 3.02, 9.06], [0.36, 0.71, 9.07], [-0.26, 4.81, 10.98], [3.29, 3.52, 10.73], [0.92, 2.28, 10.81], [2.15, 0.13, 10.87], [4.3, 1.34, 10.8], [1.31, 5.9, 13.09], [-0.39, 3.1, 12.79], [-1.0, 0.83, 13.09], [3.7, 4.31, 13.01], [2.51, 1.9, 12.8], [-0.42, 4.92, 14.75], [0.72, 1.56, 14.75], [1.83, 3.79, 14.65], [2.97, 0.45, 14.81], [-1.55, 2.66, 14.84], [1.34, -0.16, 16.59], [0.2, 3.23, 16.55], [-0.92, 0.96, 16.59], [3.56, 4.34, 16.58], [2.42, 2.12, 16.57], [3.04, 0.39, 18.36], [0.78, 1.52, 18.37], [1.89, 3.77, 18.37], [-1.47, 2.65, 18.37], [-0.35, 4.9, 18.37], [2.49, 2.06, 20.15], [-2.03, 4.32, 20.14], [1.36, -0.2, 20.14], [-0.9, 0.93, 20.15], [0.23, 3.19, 20.16], [3.07, 0.34, 21.92], [1.95, 3.74, 21.93], [0.81, 1.46, 21.93], [-1.46, 2.61, 21.93], [-0.32, 4.88, 21.93], [0.26, 3.15, 23.66], [-0.89, 0.88, 23.72], [-2.01, 4.31, 23.72], [1.42, -0.23, 23.72], [2.53, 1.99, 23.72], [1.46, 9.86, 1.91], [2.57, 7.63, 1.92], [3.68, 10.98, 1.91], [4.8, 8.75, 1.92], [0.3, 6.48, 1.97], [-0.25, 10.41, 3.71], [4.27, 7.02, 3.71], [0.88, 8.16, 3.71], [2.02, 5.89, 3.71], [3.15, 9.28, 3.72], [0.34, 6.44, 5.48], [2.6, 7.57, 5.5], [4.86, 8.7, 5.49], [1.47, 9.83, 5.48], [3.73, 10.96, 5.5], [4.31, 6.98, 7.27], [2.04, 5.85, 7.28], [0.92, 8.12, 7.27], [3.17, 9.24, 7.28], [-0.2, 10.38, 7.26], [2.61, 7.53, 9.04], [3.77, 10.91, 9.06], [1.48, 9.79, 9.1], [-0.72, 8.68, 9.06], [0.36, 6.4, 9.07], [-0.19, 10.4, 11.03], [3.2, 9.18, 10.8], [0.94, 8.02, 10.9], [2.16, 5.84, 10.83], [4.3, 7.01, 10.82], [1.16, 11.12, 13.03], [0.25, 8.86, 13.04], [-0.89, 6.72, 13.1], [3.44, 10.37, 12.87], [2.64, 7.94, 12.85], [-0.37, 10.54, 14.87], [0.78, 7.28, 14.9], [1.93, 9.48, 14.79], [3.01, 6.07, 14.85], [-1.54, 8.33, 14.83], [1.31, 5.46, 16.55], [0.2, 8.9, 16.63], [-0.95, 6.62, 16.58], [3.59, 10.02, 16.59], [2.47, 7.76, 16.63], [3.03, 6.03, 18.36], [0.77, 7.15, 18.36], [1.91, 9.44, 18.38], [-1.5, 8.3, 18.36], [-0.36, 10.57, 18.37], [2.49, 7.71, 20.14], [-2.03, 9.97, 20.14], [1.36, 5.45, 20.15], [-0.9, 6.58, 20.14], [0.22, 8.84, 20.15], [3.07, 6.0, 21.92], [1.95, 9.39, 21.92], [0.81, 7.12, 21.92], [-1.46, 8.26, 21.93], [-0.32, 10.53, 21.92], [0.26, 8.8, 23.66], [-0.89, 6.53, 23.72], [-2.01, 9.96, 23.72], [1.42, 5.42, 23.72], [2.53, 7.65, 23.71], [1.6, 3.94, 12.17]], "top_of_the_easiest_route_A": [[1.96, 0.35, 0.18], [5.44, 4.82, 0.18], [0.78, 2.52, 0.18], [4.26, 1.34, 0.19], [-1.39, 2.63, 25.44], [-0.22, 4.8, 25.44], [0.78, 1.45, 25.44], [1.96, 3.62, 25.45], [-2.54, 0.31, 25.66], [0.28, 3.14, 27.38], [1.96, 6.0, 0.18], [5.44, 10.48, 0.18], [0.78, 8.18, 0.18], [4.26, 7.0, 0.19], [-1.39, 8.29, 25.44], [-0.22, 10.46, 25.44], [0.78, 7.11, 25.44], [1.96, 9.28, 25.45], [-2.54, 5.96, 25.66], [0.28, 8.8, 27.38], [1.42, 4.22, 1.92], [2.53, 1.99, 1.92], [3.64, 5.33, 1.91], [4.76, 3.11, 1.91], [0.26, 0.83, 1.98], [-0.32, 4.77, 3.71], [4.19, 1.38, 3.7], [0.81, 2.52, 3.72], [1.95, 0.26, 3.71], [3.07, 3.65, 3.72], [0.22, 0.81, 5.48], [2.49, 1.94, 5.5], [4.75, 3.06, 5.49], [1.37, 4.21, 5.5], [3.62, 5.34, 5.5], [4.17, 1.35, 7.3], [1.89, 0.22, 7.27], [0.77, 2.5, 7.25], [3.06, 3.62, 7.28], [-0.36, 4.76, 7.24], [2.44, 1.9, 8.98], [3.63, 5.3, 8.99], [1.33, 4.22, 9.04], [-0.89, 3.12, 9.02], [0.11, 0.83, 9.05], [-0.2, 4.74, 11.03], [0.82, 2.46, 10.8], [1.77, 0.29, 10.75], [4.0, 1.08, 10.74], [1.39, 5.43, 13.02], [0.32, 3.22, 13.01], [-0.61, 0.93, 12.99], [3.67, 4.55, 13.03], [2.54, 2.07, 12.84], [-0.22, 4.87, 14.84], [0.98, 1.52, 14.79], [2.05, 3.76, 14.79], [3.22, 0.39, 14.81], [-1.3, 2.59, 14.81], [1.51, -0.19, 16.6], [0.37, 3.18, 16.6], [-0.75, 0.92, 16.6], [3.76, 4.31, 16.57], [2.64, 2.07, 16.58], [3.18, 0.36, 18.37], [0.92, 1.48, 18.37], [2.05, 3.74, 18.37], [-1.34, 2.61, 18.38], [-0.21, 4.88, 18.37], [2.6, 2.03, 20.15], [-1.92, 4.3, 20.14], [1.47, -0.23, 20.15], [-0.79, 0.9, 20.15], [0.34, 3.16, 20.16], [3.15, 0.32, 21.92], [2.02, 3.72, 21.93], [0.88, 1.45, 21.93], [-1.39, 2.59, 21.93], [-0.24, 4.86, 21.93], [0.3, 3.14, 23.66], [-0.85, 0.87, 23.72], [-1.97, 4.3, 23.72], [1.46, -0.24, 23.72], [2.57, 1.99, 23.72], [1.42, 9.87, 1.91], [2.53, 7.64, 1.92], [3.64, 10.98, 1.91], [4.76, 8.76, 1.91], [0.26, 6.48, 1.97], [-0.32, 10.42, 3.71], [4.19, 7.04, 3.7], [0.8, 8.18, 3.7], [1.95, 5.9, 3.7], [3.07, 9.3, 3.71], [0.23, 6.47, 5.48], [2.47, 7.59, 5.48], [4.74, 8.72, 5.48], [1.35, 9.85, 5.49], [3.61, 10.99, 5.5], [4.15, 7.04, 7.27], [1.91, 5.91, 7.28], [0.76, 8.14, 7.32], [3.01, 9.26, 7.27], [-0.36, 10.4, 7.26], [2.46, 7.62, 9.16], [3.54, 10.84, 9.06], [1.24, 9.86, 9.06], [-0.9, 8.66, 9.17], [0.19, 6.37, 9.05], [-0.46, 10.62, 10.99], [2.41, 9.34, 11.12], [0.8, 7.44, 11.14], [2.62, 5.94, 11.05], [4.18, 7.73, 11.07], [1.6, 11.12, 13.05], [0.65, 8.96, 13.12], [-0.76, 6.5, 13.04], [3.79, 9.94, 12.98], [2.7, 7.6, 13.0], [-0.17, 10.58, 14.82], [0.94, 7.14, 14.82], [2.16, 9.41, 14.87], [3.19, 6.03, 14.84], [-1.33, 8.32, 14.73], [1.49, 5.44, 16.6], [0.36, 8.85, 16.57], [-0.77, 6.6, 16.58], [3.78, 9.97, 16.62], [2.63, 7.7, 16.61], [3.18, 5.99, 18.36], [0.91, 7.14, 18.37], [2.04, 9.4, 18.37], [-1.34, 8.27, 18.37], [-0.21, 10.52, 18.36], [2.59, 7.69, 20.14], [-1.92, 9.95, 20.15], [1.47, 5.42, 20.15], [-0.79, 6.56, 20.15], [0.34, 8.82, 20.16], [3.15, 5.98, 21.92], [2.02, 9.37, 21.93], [0.89, 7.1, 21.93], [-1.38, 8.24, 21.93], [-0.24, 10.51, 21.93], [0.3, 8.79, 23.66], [-0.85, 6.52, 23.72], [-1.97, 9.95, 23.72], [1.46, 5.41, 23.72], [2.57, 7.64, 23.72], [2.87, 3.61, 10.75], [4.58, 2.85, 11.9]]}, "notes_on_the_results": {"doubts": ["For P in place of Cu, with one Cu vacancy, at the boundary: its highest hop along [310] moves 4 atoms at once, by 6.1 Å in all, in a cell only 8.0 Å wide, so its barrier may depend on that width.", "For P in place of Cu, with one Cu vacancy, at the boundary: its highest hop along [-130] moves 6 atoms at once, by 6.8 Å in all, in a cell only 8.0 Å wide, so its barrier may depend on that width."]}, "run_times": ["search for forms and paths on the learned potential PET-MAD, 29 runs (107 to 151 atoms): 3 to 2,527 s each on 8 vCPUs (AMD EPYC, Intel Xeon).", "search for forms and paths on the learned potential PET-MAD, 2 runs (149 to 151 atoms): 4,025 to 7,743 s each on 16 vCPUs (AMD EPYC, Intel Xeon).", "force constants on the learned potential PET-MAD, from which DFT's optimiser starts, 44 runs (149 to 151 atoms): 58 to 273 s each on 8 vCPUs (AMD EPYC, Intel Xeon).", "r²SCAN relaxations of forms, paths and saddles in the DFT code, 54 runs (149 to 151 atoms): 18 to 136 s each on one H100.", "r²SCAN single point, with a search for lower electronic states, in the DFT code, 25 runs (149 to 151 atoms): 50 to 72 s each on one H100.", "PBEsol stresses of the perfect crystal, for its lattice, in the DFT code (1 atoms): 4 s on 16 vCPUs (AMD EPYC).", "PBEsol single point, with a search for lower electronic states, in the DFT code, 13 runs (149 to 151 atoms): 25 to 29 s each on one H100.", "RPBE stresses of the perfect crystal, for its lattice, in the DFT code (1 atoms): 5 s on 16 vCPUs (AMD EPYC).", "RPBE single point, with a search for lower electronic states, in the DFT code, 13 runs (149 to 151 atoms): 27 to 37 s each on one H100.", "r²SCAN single point, with a search for lower electronic states, in the DFT code, 4 runs (107 to 150 atoms): 30 to 59 s each on one H200.", "PBEsol single point, with a search for lower electronic states, in the DFT code (150 atoms): 23 s on one H200.", "RPBE single point, with a search for lower electronic states, in the DFT code (150 atoms): 24 s on one H200.", "r²SCAN relaxations of forms, paths and saddles in the DFT code, 8 runs (107 to 109 atoms): 58 to 1,344 s each on 8 vCPUs (AMD EPYC).", "r²SCAN single point, with a search for lower electronic states, in the DFT code, 4 runs (108 to 109 atoms): 359 to 371 s each on 16 vCPUs (AMD EPYC).", "PBEsol single point, with a search for lower electronic states, in the DFT code, 7 runs (107 to 109 atoms): 307 to 333 s each on 8 vCPUs (AMD EPYC).", "RPBE single point, with a search for lower electronic states, in the DFT code, 7 runs (107 to 109 atoms): 325 to 412 s each on 8 vCPUs (AMD EPYC)."]}